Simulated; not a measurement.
{"material": "amorphous Ti₃₉Al₃₇Hf₂₄ oxide", "nominal_atomic_percent": {"Al": 13.14, "Hf": 8.53, "O": 64.48, "Ti": 13.85}, "how_its_cells_were_made": "The learned potential PET-MAD-S 1.6 cooled 6 melts of about 101 atoms (starting temperature 3800 to 4400 K) at 84 to 98 K/ps, with its pressure corrected to DFT's, to 45% of their starting temperature, and then to 300 K in a few ps. VASP, in r²SCAN+rVV10 without spin, then relaxed each glass's atoms and volume at 0 K. Springs kept the hot anions from pairing. So fast a quench leaves more disorder than a real glass has, and the composition may really crystallise or unmix.", "cell": "Number 1 of 6. One cell's values scatter about the glass's.", "atoms_in_the_cell": {"Al": 14, "Hf": 9, "O": 67, "Ti": 14}, "structure": {"method": "A learned potential's quench, last relaxed in r²SCAN+rVV10 by our DFT code.", "cubic_cell_side_angstrom": 10.758, "positions_angstrom": {"Al": [[1.12, 2.24, 8.77], [4.95, 9.72, 2.14], [3.41, 1.35, 3.5], [0.14, 0.78, 4.69], [8.69, 9.04, 8.85], [10.13, 0.17, 7.9], [10.68, 8.48, 3.94], [7.15, 4.44, 5.99], [4.67, 5.63, 7.08], [7.71, 10.22, 0.35], [4.58, 4.2, 4.73], [2.69, 1.82, 5.91], [9.13, 6.95, 6.74], [6.11, 6.78, 1.53]], "Hf": [[5.42, 7.48, 4.39], [3.21, 5.78, 10.36], [9.39, 1.85, 0.31], [8.09, 10.05, 3.3], [7.49, 2.63, 3.47], [2.24, 8.98, 0.23], [8.28, 5.02, 0.59], [6.41, 7.28, 9.3], [10.35, 3.97, 3.15]], "O": [[10.46, 6.4, 7.79], [8.62, 3.2, 1.74], [1.76, 6.84, 6.39], [1.4, 5.12, 9.55], [9.84, 6.3, 10.5], [3.32, 7.06, 4.17], [3.42, 4.8, 6.02], [5.23, 7.14, 7.82], [9.98, 10.18, 4.09], [1.55, 4.6, 3.62], [9.18, 8.18, 2.79], [10.47, 4.78, 5.35], [4.5, 8.82, 5.62], [6.37, 0.4, 6.74], [9.1, 9.13, 10.59], [8.0, 5.99, 5.84], [4.81, 10.58, 8.79], [2.25, 4.83, 1.21], [3.82, 0.39, 6.18], [4.6, 0.03, 3.55], [6.7, 9.12, 4.54], [5.46, 5.78, 5.39], [7.0, 5.16, 9.65], [7.75, 1.01, 10.24], [6.44, 4.97, 1.56], [8.88, 0.35, 1.65], [7.03, 6.69, 3.32], [9.71, 7.6, 5.19], [5.06, 6.83, 10.75], [1.46, 3.16, 5.88], [8.46, 4.41, 3.97], [2.11, 10.3, 9.49], [6.25, 3.5, 4.77], [5.1, 7.96, 2.44], [4.49, 4.04, 0.03], [4.26, 4.83, 3.08], [7.33, 0.83, 4.25], [0.88, 7.09, 3.18], [3.55, 10.0, 1.2], [1.85, 1.06, 4.36], [6.02, 2.38, 2.19], [10.54, 1.18, 9.34], [10.48, 9.12, 8.12], [8.44, 3.32, 6.55], [2.25, 7.54, 9.41], [4.0, 5.0, 8.64], [2.31, 9.11, 7.21], [9.42, 3.76, 10.17], [8.14, 7.58, 8.07], [7.62, 7.1, 0.65], [1.44, 9.17, 4.61], [0.09, 3.48, 7.98], [10.58, 1.04, 6.45], [2.05, 2.56, 10.17], [6.88, 9.32, 9.62], [9.96, 2.29, 4.28], [0.32, 2.63, 1.67], [3.38, 2.28, 2.02], [6.65, 9.91, 1.71], [0.48, 8.69, 1.06], [8.44, 10.58, 8.05], [5.99, 4.4, 7.33], [5.97, 2.24, 8.91], [2.3, 1.54, 7.67], [2.79, 7.19, 1.17], [9.56, 5.69, 2.23], [3.85, 2.55, 4.73]], "Ti": [[1.63, 4.9, 5.46], [2.65, 8.3, 5.49], [10.51, 5.05, 9.14], [4.98, 3.75, 1.77], [8.63, 6.34, 3.95], [2.35, 6.26, 2.72], [10.13, 3.09, 6.25], [3.18, 10.64, 8.07], [5.45, 10.52, 5.36], [1.18, 7.81, 7.95], [6.54, 0.49, 8.57], [9.69, 7.75, 0.96], [5.62, 3.96, 9.11], [2.01, 3.02, 1.07]]}}, "density": {"method": "The volume that VASP's r²SCAN+rVV10 gave after the learned potential's quench.", "known_error": "It was 4% from the measured density (root mean square) in 45 oxide glasses and dense films.", "g_per_cm3": 4.97}, "thermal_conductivity": {"method": "Calculated by the harmonic theory of Allen and Feldman, in r²SCAN+rVV10 without spin, by our plane-wave PAW DFT code. That relaxed the cell's atoms again at its volume, to 0.003 eV/Å, and found its force constants by perturbation theory, at 500 eV and Γ. They were interpolated to 4×4×4 wavevectors, with the long-ranged forces of the Born charges. A mode's diffusivity sums its couplings to the others by the heat flux, and we gave that sum's delta function a Gaussian's standard deviation of 1.3 meV, which is four spacings of the lower half of the modes. The modes have Bose–Einstein statistics, and the structure is frozen at every temperature. Anharmonicity, the long free paths of sound waves, any electrons' heat and a film's interfaces are left out.", "known_error": "It usually reads low, and it failed its check on films. For about 55 bulk oxide glasses at room temperature, it gave a median 0.8 of the measured value, and 0.65 to 1.1 for eight in ten. About a quarter of those were measured as diffusivities, which we multiplied by our own heat capacities. For 19 oxide and nitride films the median was 0.8 too, but that range was 0.5 to 1.6, and it predicted the changes between one laboratory's films no better than assuming none. In–Zn and In–Ga–Zn oxides read 0.45 to 0.75, and no oxide of Hf or Zr could be checked. Other temperatures are nearly unchecked, and the cold values can be much lower still, as Si₃N₄'s was at 100 K.", "at_300_k_w_per_m_k": 0.982, "along_x_y_and_z_at_300_k_w_per_m_k": [0.995, 0.913, 1.04], "by_temperature_w_per_m_k": {"100 K": 0.408, "150 K": 0.617, "200 K": 0.777, "250 K": 0.895, "300 K": 0.982, "400 K": 1.09, "500 K": 1.16, "600 K": 1.2}}, "dielectric_response": {"method": "Perturbation theory in r²SCAN+rVV10 by our DFT code, on a shifted 2×2×2 mesh, with the ions' part from the harmonic modes at Γ. One soft mode can dominate that part in a cell.", "known_error": "These weren't themselves checked against measurements. In 356 oxide cells both constants were a median 2% above those of a method in VASP, whose static constant erred by about 25% against measured oxides. That one was 1.6 to 1.8 times too high for five of nine films with much La or Zr, and only 0.4 to 0.6 of the four highest measured constants, those of Nb₂O₅, SrTa₂O₆, LaLuO₃ and a bismuth borate.", "electronic_dielectric_constant": 4.03, "static_dielectric_constant": 15.5, "mean_born_charges_e": {"Al": 3.07, "Hf": 4.91, "O": -2.27, "Ti": 4.63}}, "run_times": ["r²SCAN+rVV10 relaxation, perturbation theory with a field and Allen–Feldman sums in our DFT code (104 atoms): 664 s on 16 vCPUs (AMD EPYC)."]}